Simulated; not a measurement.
{"fragment": "(CH3)2NNH2", "formula": "C2H8N2", "covered_by": "(MeCp)*, 3 in the cell, or 1.9 a nm²", "abbreviations": {"MeCp": "methylcyclopentadienyl, C6H7"}, "face": "Ru(0001)", "about": "Part of a network of reactions for the thermal atomic layer deposition of Ru on itself. The slab was cut from the crystal at rev-vdW-DF2's lattice (a = 2.711, c = 4.276 Å), and is 6.4 Å thick, with its lowest 50% of atoms held. In rev-vdW-DF2's tests of this slab with Cl, CO and an adatom, a finer k-mesh than the energies' moved an energy of adsorption by up to 0.01 eV (0.5%), a wider cell (where the site was the same) by 0.01 eV (0.6%), and more held layers by 0.07 eV (3.3%), where the percentages are of those energies' mean size.", "method": "Plane-wave PAW DFT in our DFT code. rev-vdW-DF2 made the structures and vibrations, from starts that learned potentials proposed, and r²SCAN+rVV10, optB88-vdW and RPBE are single points on those structures. optB88-vdW is close kin to rev-vdW-DF2, so their agreement shows little. RPBE has no dispersion, so it binds large fragments too weakly, to the slab and to each other. A star marks what is adsorbed. Energies are electronic, with no zero-point energy unless they say so. PET-MAD ran with D3 dispersion. The slab is Ru100, with its lowest 50 atoms held, in a cell of 1.59 nm² by 22.5 Å, with a dipole correction. Its k-mesh is 2×2 shifted for structures and 3×3 shifted for energies, which are extrapolated from a Gaussian smearing of 0.2 eV. Each energy had a search for lower electronic states. rev-vdW-DF2's also tested for a magnet, and the other methods have spin only where it found one. In a bond or a structure the slab's atoms are marked (s) and the layer's (l), and z is from the slab's highest atom under the layer alone. Atoms count as bonded within 1.22 times the sum of their covalent radii plus 0.1 Å, and hollows of different stacking aren't told apart. Wavenumbers are with the slab held still, so by the reduced mass the stretch of a bond to one of its atoms is too low, by up to about half where that atom is much the lighter. The layer is held still too, so the stretch of a heavy atom's bond to one of its light atoms can be several times too low. The layer's copies are spectators, and whatever the equation names is added to them. Every structure has that same count, which stay whole on the slab but are arranged anew, and its energy is taken against the layer alone, as its own search arranged it, which needn't be the lowest way. What is added can squeeze the spectators into the rest of a small cell, which can cost more than on a wide face at this coverage. Only a metal atom that is added, bare or in a complex, may bond to spectators, and not if one of its ligands is their like. Any other bond to one counts as another species, and so as another step. Whether such a layer would form, or last at a process's temperature, isn't tested here.", "the_layer_alone_in_rev-vdW-DF2": {"copies_by_their_bonds": {"C to 1 Ru (×5)": 2, "C to 1 Ru (×4); C to 2 Ru": 1}}, "known_errors": ["Against 9 binding energies of H, O and small molecules on Ru, Rh and Ir, derived from measurements, the mean absolute error was 0.33 eV (29% of the mean size) in rev-vdW-DF2, 0.49 (43%) in r²SCAN+rVV10, 0.33 (29%) in optB88-vdW and 0.29 (25%) in RPBE. In rev-vdW-DF2, all of them were too strong. RPBE's error is mostly that of NH₃ and two alkanes, which it binds too weakly or not at all. In rev-vdW-DF2, 7 differences between them of over 0.2 eV (0.61 on average) were 25% off, and 100% had the right sign. So rev-vdW-DF2 missed our pass mark (0.2 eV and 25%, with differences under 50% off and 85% right in sign). Trends between faces are barely tested. No measured case had a halogen, a precursor or a large ligand, or was on Mo or a compound.", "That check is of clean faces. Among spectators only two values were checked, water's binding among O on Ru and CO's barrier to burning among O on Rh (with 0.44 of a layer, against the measured 0.5), and the mean absolute error was 0.18 eV (20% of the mean size) in rev-vdW-DF2, 0.33 (37%) in r²SCAN+rVV10, 0.18 (21%) in optB88-vdW and 0.27 (30%) in RPBE. These are too few for a pass.", "A lower arrangement may exist. A fragment that is no step's reactant has seldom had such a start.", "Of 161 random states and tops on covered faces, a search twice as long from another seed found one lower by over 0.1 eV for 29 (18%), by 1.12 eV at most, and only a higher one for 25. It found one for 1 of the 2 that had none.", "In 14 random cases with no spin in the narrower cells, VASP's r²SCAN+rVV10 gave the saddles' heights over their two ends within 0.008 eV of this program's on average (1.0% of their mean size), and 0.04 eV at worst."], "search": "The learned potential PET-MAD relaxed 73 starts, and then 32 changes to the lowest. Another learned potential relaxed the lowest again. DFT relaxed 4 of the proposed structures.", "reaction": "(CH3)2NNH2(g) → (CH3)2NNH2*", "its_energy_eV": {"covered": {"rev-vdW-DF2": -1.28, "r²SCAN+rVV10": -1.49, "optB88-vdW": -1.32, "RPBE": 0.19, "range": "1.68 eV, 157% of their mean size (0.21 eV without RPBE)", "signs": "differ, but only by RPBE's"}, "clean": {"rev-vdW-DF2": -1.81, "r²SCAN+rVV10": -2.06, "optB88-vdW": -1.81, "RPBE": -0.49}}, "rise_from_the_clean_face_eV": {"rev-vdW-DF2": 0.53, "r²SCAN+rVV10": 0.57, "optB88-vdW": 0.49, "RPBE": 0.68, "range": "0.19 eV, 33% of their mean size (0.08 eV without RPBE)", "signs": "agree"}, "in_rev-vdW-DF2": {"bonded": "N to 1 Ru (×2)", "bonded_on_the_clean_face": "N to 1 Ru (×2)", "bonds_to_the_slab_Å": {"N5–Ru(s)": [2.35], "N10–Ru(s)": [2.21]}, "own_bonds_Å": {"C1–N5": 1.48, "N5–C6": 1.47, "N5–N10": 1.48}, "bader_charge_e": 0.1, "bader_charges_e": {"C1": 0.28, "N5": -0.64, "C6": 0.29, "N10": -0.69}, "work_function_eV": {"the_layer_alone": 3.84, "with_it": 3.25}, "wavenumbers_cm-1": "82 102 122 181 205 267 288 346 408 434 500 530 764 918 986 1041 1068 1098 1156 1195 1290 1366 1388 1397 1403 1419 1432 1531 2829 2879 2889 2967 3026 3051 3163 3260", "to_the_nearest_spectators_Å": ["H8–H(l) 2.17", "H4–H(l) 2.61", "H3–H(l) 2.88"], "structure_Å": "C1 0.00 0.00 3.06; H2 -0.22 0.38 4.07; H3 0.80 0.58 2.58; H4 0.32 -1.05 3.11; N5 -1.20 0.06 2.20; C6 -2.30 -0.68 2.83; H7 -3.22 -0.55 2.22; H8 -2.04 -1.74 2.86; H9 -2.48 -0.30 3.86; N10 -1.65 1.46 2.04; H11 -0.81 2.06 2.10; H12 -2.29 1.70 2.81; Ru(s) -0.85 -0.51 -0.05; Ru(s) -2.20 1.80 -0.08; H(l) -1.72 -3.87 2.60; H(l) 1.09 -3.52 2.80; H(l) 3.67 0.76 2.45"}, "notes": ["Some of the clean face's values are from a cell of another width."], "run_times": ["a search for a fragment's layers with the learned potential PET-MAD (217 atoms): 6,153 s on 16 vCPUs (AMD EPYC).", "anneals by molecular dynamics, and relaxations with a learned potential, and not DFT (139 atoms): 61 s on one shared H100.", "relaxations with a learned potential, and not DFT, 2 runs (139 to 151 atoms): 1 to 2 s each on one shared H100.", "rev-vdW-DF2 relaxation of a slab in our DFT code, 8 runs (139 to 151 atoms): 244 to 894 s each on 16 vCPUs (AMD EPYC, Intel Xeon).", "rev-vdW-DF2 single point on a slab in our DFT code, with a search for lower electronic states, 4 runs (139 to 151 atoms): 71 to 1,580 s each on 16 vCPUs (AMD EPYC, Intel Xeon).", "a search for a fragment's poses with the learned potential PET-MAD (112 atoms): 613 s on 16 vCPUs (AMD EPYC).", "a search for a fragment's poses among spectators with the learned potential PET-MAD (151 atoms): 841 s on 16 vCPUs (Intel Xeon).", "r²SCAN+rVV10 single point on a slab in our DFT code, with a search for lower electronic states, 2 runs (139 to 151 atoms): 377 to 790 s each on 16 vCPUs (AMD EPYC, Intel Xeon).", "optB88-vdW single point on a slab in our DFT code, with a search for lower electronic states, 2 runs (139 to 151 atoms): 116 to 137 s each on 16 vCPUs (AMD EPYC, Intel Xeon).", "RPBE single point on a slab in our DFT code, with a search for lower electronic states, 2 runs (139 to 151 atoms): 64 to 118 s each on 16 vCPUs (AMD EPYC).", "rev-vdW-DF2 force constants of an adsorbate by finite differences in our DFT code, 2 runs (151 atoms): 1,668 to 3,742 s each on 16 vCPUs (Intel Xeon)."]}